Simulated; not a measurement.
{"formula": "BiHgCl3", "space_group": "P-1", "property": "Bader charges", "method": {"name": "r²SCAN+rVV10, with Bader's analysis of the density", "program": "our DFT code", "known_error": "In our tests on over 100 crystals, our DFT code's and VASP's mean charges of an element differed by 0.01 e in the median, and by about 0.3 e at most, in perchlorates, where our DFT code's match a calculation with all the electrons."}, "notes": ["A Bader charge is not an oxidation state: in a salt it's usually smaller, and in an alloy it also counts how the atoms share the space.", "Our own script averages the atoms' charges, and gives any maximum of the density on a bond between two like atoms of a non-metal or metalloid to those atoms.", "The values leave out spin–orbit coupling.", "The remaining notes are on the crystal's structure and ground state.", "Without spin–orbit coupling, the gap in r²SCAN+rVV10 of a compound of Pb, Bi or Po can be far wider than the real one, as it is in PbTe and Bi₂Te₃.", "With spin–orbit coupling a gap in r²SCAN+rVV10 is usually too narrow, so it needn't be nearer the real one than the gap without."], "caution": "The crystal's structure or ground state is in some doubt; see the notes after the results.", "values": {"mean_charges_e": {"Bi": 1.54, "Hg": 0.28, "Cl": -0.61}, "mean_basin_volumes_Å3": {"Bi": 22.4, "Hg": 28.2, "Cl": 27.8}}, "structure": {"cell": {"a": 5.789, "b": 7.096, "c": 7.617, "alpha": 72.46, "beta": 76.55, "gamma": 64.75}, "sites": [["Bi", "2i", 0.1932, 0.1867, 0.687], ["Hg", "2i", 0.2485, 0.456, 0.8686], ["Cl", "2i", 0.2554, 0.7814, 0.963], ["Cl", "2i", 0.2915, 0.4678, 0.3907], ["Cl", "2i", 0.7015, 0.0072, 0.6549]], "relaxed_in": "r²SCAN+rVV10", "starting_structure": "a calculated one from the Open Quantum Materials Database"}, "ground_state": {"method": "r²SCAN+rVV10", "program": "our DFT code", "energy_above_hull_meV_per_atom": 46, "magnetic_order": "none"}, "notes_on_the_results": {"notes": ["The remaining notes are on the crystal's structure and ground state.", "The crystal's relaxation moved far from the starting structure.", "The crystal's strongest bonds, judged by their lengths, formed layers before its relaxation, and now form a three-dimensional network."]}, "run_times": {"this_property": ["Our DFT code, r²SCAN+rVV10 single point with Bader charges (10 atoms, 180 k-points): 28 s on 16 vCPUs (Intel Xeon)."]}}